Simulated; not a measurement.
{"formula": "SiC", "space_group": "F-43m", "property": "point defect", "of": {"defect": "Co on C's site"}, "method": {"name": "HSE06 supercell at one k-point, with the atoms relaxed from where r²SCAN left them after a search in PBEsol, and corrected for its size, with r²SCAN's changes of energy in a larger supercell of 144 atoms", "program": "VASP 6.6.1, with our DFT code for the band gap and the permittivities, and pydefect 0.10.1 for the correction", "known_error": "Twelve levels of V to Ni in five semiconductors, none an oxide or halide, lay 0.2 eV too near the valence band on average and up to 0.75; those tests had no larger supercell and no relaxation in the hybrid. This method failed a later check on 3d metals on a host atom's site, though it would have passed without the cases in Ge. It missed 10 of 29 measured levels, and we allowed at most a fifth. With each missed one put at a band edge, it was off by 22% of the gap on average, and a guess of mid-gap by 22%. That leaves out 16 more, which it hadn't settled or hadn't been run for. Of the 14 in hosts other than Ge it missed 1, and was off by 9%, against that guess's 22%."}, "notes": ["VASP then relaxed the perfect cell and eight of the defect's structures in HSE06, on the same lattice. The perfect cell's atoms hardly moved. The valence-band top is the perfect cell's highest level, moved by r²SCAN's step from its k-point to the true top, and the gap of 2.2 eV is HSE06's by our DFT code.", "Where Co has a partly filled d or f shell, its levels are less sure, since its starting structures and spins come from semilocal functionals, and a hybrid too can misplace such a shell.", "Only the nearest neighbours are listed, so longer bonds may be left out.", "A shallow level's depth isn't the hybrid's own, since the model takes its mass and permittivity from the study in r²SCAN.", "The remaining notes are on the crystal's structure and ground state.", "The gap in r²SCAN is typically 20 to 30% too narrow, by our tests."], "values": {"host_band_gap_eV": 2.23, "stable_charges": [2, 1, 0], "further_charges_may_be_stable": true, "transition_levels": [{"charges": "+2/+1", "above_valence_band_eV": 0.74, "below_conduction_band_eV": 1.49}, {"charges": "+1/0", "above_valence_band_eV": 2.19, "below_conduction_band_eV": 0.04, "kind": "shallow donor"}], "capture_of_a_carrier": {"charge_before": 2, "captures": "electron", "zero_phonon_line_eV": 1.49, "relaxation_energy_eV": 0.38, "mean_phonon_energy_meV": 75, "huang_rhys_factor": null, "classical_barrier_to_nonradiative_capture_eV": null, "emission_peak_if_radiative_eV": 1.11, "emission_width_at_300_K_eV": 0.42}}, "structure": {"cell": {"a": 4.356}, "sites": [["Si", "4a", 0, 0, 0], ["C", "4c", 0.25, 0.25, 0.25]], "relaxed_in": "r²SCAN", "starting_structure": "a measured one from the Crystallography Open Database"}, "ground_state": {"method": "r²SCAN", "program": "our DFT code", "energy_above_hull_meV_per_atom": 0, "magnetic_order": "none"}, "notes_on_the_results": {"notes": ["Charges from +3 to −3 were calculated, in a supercell of 72 atoms whose images lie 9.7 Å apart. There, at one mean-value k-point, away from Γ, VASP relaxed 32 defect structures with PBEsol, and then, with r²SCAN, the best at each charge that the defect held. A relaxation stops, often at its first step in the second functional, once it is predicted to gain under 4 meV more in the first or 8 meV in the second, and that gain is counted. One that runs out of steps may have up to 50 meV left. The size correction (after Kumagai and Oba) uses a static permittivity of 9.8.", "With r²SCAN, VASP also relaxed the states that are stable or nearly so in a larger supercell, of 144 atoms whose images lie 12.7 Å apart, and corrected them likewise. That changed their energies by −0.07 eV at +3, −0.07 eV at +2, −0.08 eV at +1 and −0.04 eV at 0. HSE06 wasn't run in that cell, and its energies at those charges are given the same changes.", "As the Fermi level rises through the gap, the defect's charge goes from +2 to +1, then 0. (+2/+1) lies 0.74 eV above the valence-band top and 1.49 eV below the conduction-band bottom. (+1/0) is shallow: no deeper state of its electron was found, and a hydrogen-like model with a calculated band mass of 0.29 free-electron masses binds it by roughly 0.042 eV. No negative state was found to be stable in the gap (but no starting structure put a second electron into the first one's distortion).", "Counting from the valence-band top, the study from r²SCAN's energies, in the same gap, has (+2/+1) at 0.57 eV; (+1/0) at 2.09 eV. That study's energy at a charge of 0 isn't plain r²SCAN's, whose self-interaction tends to spread a carrier. The trapped electron's energy is taken from its orbital, as calculated in the same structure without that carrier. Not all of that study's levels are settled.", "At a charge of +1, it has 3 Si at 2.08 Å and 3 C at 2.13 Å, where C had 4 Si at 1.89 Å (of which 1 Si is now 3.31 Å away), and lies 1.4 Å off the site. At a charge of +2, with one unpaired electron and 86% of the atoms' spin on one Co, it has 3 C at 2.06 to 2.11 Å and 4 Si at 2.15 to 2.50 Å, where C had 4 Si at 1.89 Å (of which 1 Si is now 3.48 Å away), and lies 1.4 Å off the site.", "At a charge of −1 it can rearrange, but the best such structure that was found misses being stable by 0.43 eV where it comes nearest: it has 4 Si at 2.14 to 2.16 Å, where C had 4 Si at 1.89 Å, and lies 0.5 Å off the site, and one Si atom has moved 0.8 Å away from the defect's site.", "The defect's own relaxation in HSE06 gained 0.02 eV at +3, 0.01 eV at +2, 0.01 eV at +1, 0.01 eV at 0 and 0.02 eV at −1.", "At a charge of +2 the defect can capture an electron from the conduction-band bottom, which frees 1.49 eV. The atoms then move, by 1.1 amu^½ Å in mass-weighted distance, and give 0.38 eV to phonons, so the emission peaks at 1.11 eV. Of that relaxation, 0.10 eV is the correction for the cell's size, mostly for the ions' polarisation beyond it. The motion and its forces are only those within the cell. By the forces that set off that motion, the phonons' mean energy is 75 meV. That makes the band 0.40 eV wide at half its height in the cold, and 0.42 eV at 300 K. The classical barrier to capture and the Huang–Rhys factor are too sensitive to the small forces that were left on the initial structure to be given. Any error in HSE06's gap passes into these energies. Stiff modes rule the phonons' mean energy, so a Huang–Rhys factor made from it would be a lower bound. This isn't the light of a transition within Co's own d or f shells, which wasn't calculated. In our one test, HSE06 put the emission of C in GaN 0.6 eV too low.", "These further numbers aren't settled. States at a charge of −2 and −3 aren't counted, since a carrier is held only weakly or loosely, and a distortion that wasn't calculated might trap it. If they are counted, then by HSE06's own states, at +3, +2, +1, 0, −1, −2 and −3, the uncounted state at a charge of −3 misses being stable by 3.06 eV, and the uncounted state at a charge of −2 misses being stable by 1.53 eV. The energy of so spread an electron depends on the cell. At its one k-point, the perfect crystal's lowest empty level lies 0.76 eV above the conduction-band bottom, and the electron gains up to 0.18 eV by exchange with itself.", "At least one of VASP's SCFs in the hybrid diverged. Our script discards such an SCF and tries again, with gentler mixing or else by direct minimisation (ALGO = All), which the inputs here may not show. A retry can fail too, or end in an electronic state that isn't the lowest."]}, "run_times": {"this_property": ["Our DFT code, r²SCAN single point (2 atoms, 432 k-points): 3 s on 4 vCPUs (AMD EPYC).", "Our DFT code, HSE06 single point with band energies (2 atoms, 432 k-points, bands at 1 k-point): 4 s on 16 vCPUs (AMD EPYC).", "Our DFT code, r²SCAN single point with band energies (2 atoms, 10×10×10 k-mesh, bands at 4 k-points): 3 s on 4 vCPUs (AMD EPYC).", "Our DFT code, r²SCAN DFPT Γ-point phonons, permittivity and Born charges with their ground state (2 atoms, 432 k-points, further k-points of its own for the field's response): 5 s on 4 vCPUs (AMD EPYC).", "pydefect, finite-size charge corrections, 51 runs: 1 to 3 s each on 4 vCPUs (AMD EPYC), summing to 1.8 min.", "Its runs, timed or not, include those on the perfect crystal, and the semilocal search for the defect's structures."]}}